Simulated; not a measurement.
{"formula": "TlMgSbS3", "space_group": "P2_1/m", "property": "spin–orbit splittings at the band edges", "method": {"name": "r²SCAN with spin–orbit coupling", "program": "dft", "known_error": "In our tests on 11 semiconductors with no atom heavier than tellurium, r²SCAN's split-off energies were typically 5% under the measured ones (in Carrier and Wei, arXiv:cond-mat/0403409), while its gaps are usually too narrow, and its spin splittings have had only one test against measurement (Sakano et al., arXiv:1205.3005)."}, "notes": ["The bands, and so the gap, were made self-consistent with spin–orbit coupling, with no atom moved.", "The crystal has an inversion, which with time reversal keeps every level twofold, so no band's spins are split.", "Coordinates of k are in the reciprocal axes of the conventional cell.", "The remaining notes are on the crystal's structure and ground state.", "The gap in r²SCAN+rVV10 is typically 20 to 30% too narrow, by our tests."], "caution": "The crystal's structure or ground state is in some doubt; see the notes after the results.", "structure": {"cell": {"a": 8.595, "b": 3.961, "c": 9.352, "beta": 87.85}, "sites": [["Tl", "2e", 0.086, 0.25, 0.1441], ["Mg", "2e", 0.1313, 0.25, 0.5496], ["Sb", "2e", 0.5614, 0.25, 0.1781], ["S", "2e", 0.2361, 0.25, 0.7885], ["S", "2e", 0.6453, 0.25, 0.9253], ["S", "2e", 0.8408, 0.25, 0.5978]], "relaxed_in": "r²SCAN+rVV10", "starting_structure": "a calculated one from the Alexandria database"}, "values": {"r²SCAN_gap_without_the_coupling_eV": 1.67, "r²SCAN_gap_with_the_coupling_eV": 1.58, "valence_top_at": "Γ", "conduction_bottom_at": "near k = (0.12, 0, −0.38)", "valence_spin_splitting_meV": 0, "valence_spin_splitting_coefficient_α_eV_Å": 0, "conduction_spin_splitting_meV": 0, "conduction_spin_splitting_coefficient_α_eV_Å": 0}, "ground_state": {"method": "r²SCAN+rVV10", "program": "dft", "energy_above_hull_meV_per_atom": 98, "magnetic_order": "none"}, "notes_on_the_results": {"notes": ["Without the coupling, neither edge is a threefold level that lies clear of the other bands, so no split-off energy is given.", "The remaining notes are on the crystal's structure and ground state.", "The crystal's relaxation moved far from the starting structure."]}, "run_times": {"this_property": ["r²SCAN single point, 2 runs (12 atoms): 13 s (36 k-points) and 22 s (126 k-points) on 4 vCPUs (Intel Xeon).", "r²SCAN single point with band energies (12 atoms, 36 k-points, bands at 93 k-points): 14 s on 16 vCPUs (Intel Xeon).", "r²SCAN single point with band energies, 2 runs (12 atoms, 36 k-points): 20 s (bands at 22 k-points) and 21 s (bands at 26 k-points) on 4 vCPUs (Intel Xeon).", "r²SCAN+SOC single point with band energies (12 atoms, 36 k-points, with a search for the band edges over many further k-points): 17 s on 16 vCPUs (Intel Xeon).", "Together these used 13 vCPU-minutes."]}}